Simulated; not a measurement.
{"formula": "V3GeN", "space_group": "Cmcm", "property": "Bader charges", "method": {"name": "r²SCAN, with Bader's analysis of the density", "program": "our DFT code", "known_error": "In our tests on over 100 crystals, our DFT code's and VASP's mean charges of an element differed by 0.01 e in the median, and by about 0.3 e at most, in perchlorates, where our DFT code's match a calculation with all the electrons."}, "notes": ["Sites are numbered by element in the order of the structure's list, and are given only where an element's atoms differ by 0.05 e or more.", "A Bader charge is not an oxidation state: in a salt it's usually smaller, and in an alloy it also counts how the atoms share the space.", "Our own script averages the atoms' charges, and gives any maximum of the density on a bond between two like atoms of a non-metal or metalloid to those atoms.", "Electrons between the atoms, as in an electride, count as an atom's unless the density has a maximum there."], "values": {"mean_charges_e": {"V": 1.03, "Ge": -1.31, "N": -1.76}, "charges_of_unlike_sites_e": {"V1": 0.98, "V2": 1.05}, "mean_basin_volumes_Å3": {"V": 10.1, "Ge": 18.6, "N": 9.6}}, "structure": {"cell": {"a": 3.031, "b": 10.037, "c": 7.709}, "sites": [["V", "4c", 0, 0.0358, 0.25], ["V", "8f", 0, 0.3734, 0.0459], ["Ge", "4c", 0, 0.742, 0.25], ["N", "4a", 0, 0, 0]], "relaxed_in": "r²SCAN", "starting_structure": "a calculated one from the Materials Project"}, "ground_state": {"method": "r²SCAN", "program": "our DFT code", "energy_above_hull_meV_per_atom": 15, "magnetic_order": "none"}, "run_times": {"this_property": ["Our DFT code, r²SCAN single point with Bader charges (10 atoms, 800 k-points): 25 s on 4 vCPUs (AMD EPYC)."]}}